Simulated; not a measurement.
{"formula": "CaMn2O4", "space_group": "Pbcm", "property": "relaxed structure and ground state", "method": {"name": "PBE+D3", "program": "dft", "in_general": "The crystal is relaxed with density functional theory in a plane-wave PAW code, using PBE+D3, with spin. That is PBE, a GGA functional, with the D3(BJ) correction for dispersion forces. DFT starts from a learned potential's guess (PET-MAD or PET-OMat) where that lies near the starting structure, and from the starting structure too where the guess goes far. A few collinear magnetic orders are tried wherever a moment survives, and the relaxation keeps the starting symmetry unless such an order lowers it. All this is at 0 K, for perfectly ordered crystals, without zero-point energy, spin–orbit coupling or a Hubbard U."}, "structure": {"cell": {"a": 3.185, "b": 9.918, "c": 9.666}, "sites": [["Ca", "4d", 0.1749, 0.147, 0.25], ["Mn", "8e", 0.3077, 0.6144, 0.5678], ["O", "4c", 0.0834, 0.25, 0], ["O", "4d", 0.3133, 0.817, 0.25], ["O", "8e", 0.3091, 0.5283, 0.108]], "relaxed_in": "PBE+D3", "starting_structure": "a measured one from the Crystallography Open Database", "before_relaxation": {"space_group": "Pbcm", "cell": {"a": 3.149, "b": 9.98, "c": 9.66}, "sites": [["Ca", "4d", 0.185, 0.15, 0.25], ["Mn", "8e", 0.292, 0.613, 0.567], ["O", "4c", 0.099, 0.25, 0], ["O", "4d", 0.31, 0.814, 0.25], ["O", "8e", 0.295, 0.5263, 0.1085]]}}, "values": {"volume_Å3_per_atom": 10.9, "density_g_per_cm3": 4.65, "formation_energy_eV_per_atom": -2.176, "band_gap_eV": 1.56, "least_direct_gap_eV": 1.56, "magnetic_order": "antiferromagnetic", "net_spin_moment_μB_per_formula_unit": 0.0, "largest_atomic_spin_moment_μB": 3.01}, "measured": ["Measured at 280 K: a = 3.149 Å, b = 9.980 Å and c = 9.660 Å (Zouari et al., Journal of Alloys and Compounds, 2003; COD 9012372). The relaxed volume is 0.6% larger. In the measured cell, the relaxed fractional coordinates put every atom within 0.06 Å of its measured place."], "notes_on_the_results": {"notes": ["Relaxed CaMn₂O₄: space group Pbcm, 28 atoms in the primitive cell, 10.90 Å³ per atom, 4.65 g/cm³", "Neighbours: Ca has 8 O at 2.29 to 2.64 Å [1 more O at 3.30 Å]. Mn has 6 O (4 at 1.89 to 1.95 and 2 at 2.45 Å) [MnO₆ octahedron, uneven bonds, angles 81 to 94°]. O1 has 4 Mn (2 at 1.95 and 2 at 2.45 Å, the nearest two 100° apart) and 2 Ca at 2.64 Å. O2 has 2 Mn at 1.89 Å (138° apart) and 2 Ca at 2.29 and 2.34 Å. O3 has 3 Mn (1 at 1.90, 1 at 1.91 and 1 at 2.45 Å, the nearest two 99° apart) and 2 Ca at 2.38 and 2.44 Å. The shortest Mn–Mn distance is 2.89 Å, Ca–Mn 3.16 Å and Ca–Ca 3.18 Å.", "Formation energy: −2.176 eV per atom, from fcc Ca (space group Fm-3m), antiferromagnetic γ-Mn (space group I4/mmm, not its usual form) and O₂ molecules.", "Magnetism: antiferromagnetic, with no net moment. Spins are opposed in all of the Mn–Mn pairs at 2.89 Å and in all at 2.99 Å. The pairs that O bridges at over 140° are Mn–O–Mn at 4.37 Å (167°), all parallel. The moments within atomic spheres, whose radii are about 0.4 of each atom's shortest bond and so grow with it, are Mn ±3.01 μB.", "This is the lowest state found from 38 collinear starts. On the structure relaxed from parallel spins, rougher runs with fewer k-points give the states these energies in meV per Mn, by the share of Mn–Mn pairs that are opposed: this order (all at 2.90 Å, all at 3.09 Å, all at 3.17 Å, none at 3.22 Å, all at 3.50 Å and none at 4.43 Å), −105; none at 2.90 Å, all at 3.09 Å, all at 3.17 Å, all at 3.22 Å, all at 3.50 Å and none at 4.43 Å, −83; all at 2.90 Å, all at 3.09 Å, all at 3.17 Å, none at 3.22 Å, none at 3.50 Å and none at 4.43 Å, −81; all at 2.90 Å, none at 3.09 Å, none at 3.17 Å, all at 3.22 Å, all at 3.50 Å and none at 4.43 Å, −77; all at 2.90 Å, all at 3.09 Å, none at 3.17 Å, all at 3.22 Å, all at 3.50 Å and all at 4.43 Å, −72; parallel, 0. With each relaxed and with the full k-points, this state lies 117 meV per Mn below parallel spins. The list leaves out further states, from −72 up.", "Band gap (PBE+D3): 1.56 eV, direct. That is in the zone of the magnetic cell, which is twice as large as the crystal's primitive cell and folds its bands."]}, "run_times": {"this_calculation": ["The learned potential PET-OMat, first guess at the structure, which DFT may not use (28 atoms): 10 s on 4 vCPUs (AMD EPYC).", "PBE+D3 single point, 16 runs (28 atoms, spin-polarised): from 16 s (32 k-points) to 50 s (40 k-points, light settings) on 4 vCPUs (AMD EPYC), summing to 8.4 min.", "PBE+D3 single point, 27 runs (spin-polarised): from 9 s (28 atoms, 40 k-points, light settings) to 80 s (56 atoms, 72 k-points) on 16 vCPUs, summing to 10 min.", "PBE+D3 relaxation, 3 runs (spin-polarised, 6 steps): from 16 s (28 atoms, 32 k-points) to 66 s (56 atoms, 16 k-points) on 16 vCPUs, summing to 1.8 min.", "PBE+D3 single point with band energies, 2 runs (56 atoms, 72 k-points, spin-polarised): 51 s (bands at 4 k-points) and 95 s (bands at 54 k-points) on 16 vCPUs.", "s-dftd3, D3 dispersion energies at several volumes (28 atoms): 2 s on 4 vCPUs (AMD EPYC).", "Together these used 4.4 vCPU-hours."]}}